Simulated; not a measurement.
{"formula": "Tl3VS4", "space_group": "I-43m", "property": "relaxed structure and ground state", "method": {"name": "vdW-DF-cx", "program": "VASP 6.6.1", "in_general": "The crystal is relaxed with density functional theory in VASP, a plane-wave PAW code, using vdW-DF-cx, a nonlocal van der Waals functional, with spin. DFT starts from a learned potential's guess (PET-MAD or PET-OMat) where that lies near the starting structure, and from the starting structure too where the guess goes far. A few collinear magnetic orders are tried wherever a moment survives, and the relaxation keeps the starting symmetry unless such an order lowers it. All this is at 0 K, for perfectly ordered crystals, without zero-point energy, spin–orbit coupling or a Hubbard U. VASP gives the energies, forces and stresses, and our own optimiser moves the atoms and the cell, with the stress corrected for the finite cutoff.", "caveats": ["Spin–orbit coupling, which is left out, may narrow this gap. In our tests on 202 insulators with thallium, pooled over methods from PBE and r²SCAN to hybrids and G₀W₀, it took 0.15 eV off the gap in the median, and up to 1.0."]}, "values": {"volume_Å3_per_atom": 25.97, "density_g_per_cm3": 6.33, "formation_energy_eV_per_atom": -0.618, "band_gap_eV": 1.86, "least_direct_gap_eV": 1.86, "magnetic_order": "none"}, "structure": {"cell": {"a": 7.463}, "sites": [["Tl", "6b", 0, 0.5, 0.5], ["V", "2a", 0, 0, 0], ["S", "8c", 0.167, 0.167, 0.167]], "relaxed_in": "vdW-DF-cx", "starting_structure": "a measured one from the Crystallography Open Database", "before_relaxation": {"space_group": "I-43m", "cell": {"a": 7.504}, "sites": [["Tl", "6b", 0, 0.5, 0.5], ["V", "2a", 0, 0, 0], ["S", "8c", 0.167, 0.167, 0.167]]}}, "measured": ["Measured at an unlisted temperature: a = 7.504 Å (Comptes Rendus Hebdomadaires des Seances de l'Academie des Sciences, Serie C, Sciences Chimiques 287, 47, 1978; COD 1530958). The relaxed volume is 1.6% smaller. In the measured cell, the relaxed fractional coordinates put every atom within 0.01 Å of its measured place."], "notes_on_the_results": {"notes": ["Relaxed Tl₃VS₄: space group I-43m, 8 atoms in the primitive cell, 25.97 Å³ per atom, 6.33 g/cm³", "Neighbours: Tl has 4 S at 3.05 Å, 4 Tl at 3.73 Å and 2 V at 3.73 Å. V has 4 S at 2.16 Å [VS₄ tetrahedron]. S has 1 V at 2.16 Å and 3 Tl at 3.05 Å.", "Formation energy: −0.618 eV per atom, from hcp Tl (space group P6_3/mmc), bcc V (space group Im-3m) and orthorhombic S₈ (space group Fddd).", "Magnetism: no moments survive from a start with parallel spins.", "Band gap (vdW-DF-cx): 1.86 eV, direct, at N. Spin–orbit coupling, which is left out, may narrow this gap. In our tests on 202 insulators with thallium, pooled over methods from PBE and r²SCAN to hybrids and G₀W₀, it took 0.15 eV off the gap in the median, and up to 1.0."]}, "run_times": {"this_calculation": ["VASP, vdW-DF-cx single point (8 atoms, 3×3×3 k-mesh, spin-polarised, light settings): 27 s on 16 vCPUs (AMD EPYC).", "The learned potential PET-OMat, finite-difference Hessian to precondition DFT's relaxation, 2 runs (8 atoms): 11 to 13 s each on 4 vCPUs (AMD EPYC).", "VASP, vdW-DF-cx relaxation, 2 runs (8 atoms): 85 s (5×5×5 k-mesh, 3 steps) and 91 s (3×3×3 k-mesh, 4 steps) on 16 vCPUs (AMD EPYC).", "VASP, vdW-DF-cx single point with band energies (8 atoms, 4×4×4 k-mesh, bands at 58 k-points): 97 s on 16 vCPUs (Intel Xeon).", "Together these used 82 vCPU-minutes."]}}